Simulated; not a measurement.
{"formula": "K2Na3P3O10", "space_group": "C2/c", "property": "band gap under pressure", "method": {"name": "r²SCAN, from cells of slightly less and more volume with the shape and atoms relaxed, at 0 K", "program": "dft", "known_error": "In our tests of r²SCAN on nine mostly stiff crystals without moments, the gap's dE/d ln V was on average 1.0 eV from the measured one and its dE/dP 7 meV per GPa, though a soft crystal's error per GPa can be many times that."}, "notes": ["The remaining notes are on the crystal's structure and ground state.", "The gap in r²SCAN is typically 20 to 30% too narrow, by our tests."], "structure": {"cell": {"a": 9.813, "b": 5.587, "c": 18.608, "beta": 96.16}, "sites": [["K", "8f", 0.0946, 0.2235, 0.5774], ["Na", "4c", 0.25, 0.25, 0], ["Na", "8f", 0.2193, 0.1885, 0.8297], ["P", "4e", 0, 0.4044, 0.25], ["P", "8f", 0.0677, 0.2743, 0.399], ["O", "8f", 0.0457, 0.211, 0.3116], ["O", "8f", 0.0749, 0.2817, 0.0768], ["O", "8f", 0.1218, 0.4562, 0.7308], ["O", "8f", 0.1429, 0.4888, 0.9054], ["O", "8f", 0.1516, 0.062, 0.4288]], "relaxed_in": "r²SCAN", "starting_structure": "a measured one from the Crystallography Open Database"}, "values": {"gap_slope_with_pressure_meV_per_GPa": 74.5, "gap_slope_with_log_volume_eV": -3.15, "least_direct_gap_slope_with_log_volume_eV": -3.15, "hydrostatic_bulk_modulus_GPa": 42.3}, "ground_state": {"method": "r²SCAN", "program": "dft", "energy_above_hull_meV_per_atom": 0, "band_gap_eV": 5.23, "magnetic_order": "none"}, "notes_on_the_results": {"notes": ["With 2% less and more volume (steps of 0.02 in ln V), and the shape and atoms relaxed, the pressure changes by +0.88 and −0.81 GPa, which is a bulk modulus of 42.3 GPa. Each 1% of volume changes a by 0.30%, b by 0.38% and c by 0.31%, and the angles too.", "The r²SCAN gap changes by +64 meV when squeezed and by −62 meV when stretched, so dE/d ln V is −3.15 eV and dE/dP is 74.5 meV per GPa.", "The gap stays direct, so the least direct gap has nearly the same slope."]}, "run_times": {"this_property": ["r²SCAN relaxation in a fixed cell, 7 runs (36 atoms, 80 k-points): from 22 s (2 steps) to 57 s (7 steps) on 16 vCPUs (AMD EPYC), summing to 4.7 min.", "r²SCAN single point with band energies, 3 runs (36 atoms): from 12 s (16 k-points, bands at 32 k-points) to 16 s (24 k-points, bands at 33 k-points) on 16 vCPUs (AMD EPYC), summing to 41 s.", "Together these used 87 vCPU-minutes."]}}